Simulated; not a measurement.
{"formula": "Ba3Zr2TiO9", "space_group": "P-3m1", "property": "spin–orbit splittings at the band edges", "method": {"name": "r²SCAN with spin–orbit coupling", "program": "dft", "known_error": "In our tests on 11 semiconductors with no atom heavier than tellurium, r²SCAN's split-off energies were typically 5% under the measured ones (in Carrier and Wei, arXiv:cond-mat/0403409), while its gaps are usually too narrow, and its spin splittings have had only one test against measurement (Sakano et al., arXiv:1205.3005)."}, "notes": ["The bands, and so the gap, were made self-consistent with spin–orbit coupling, with no atom moved.", "The crystal has an inversion, which with time reversal keeps every level twofold, so no band's spins are split.", "The remaining notes are on the crystal's structure and ground state.", "In a wide-gap oxide of Ti, V, Nb, Ta, Mo or W, the gap in r²SCAN is typically 0 to 15% below the measured edge of absorption, by our tests."], "structure": {"cell": {"a": 5.841, "c": 7.16}, "sites": [["Ba", "1a", 0, 0, 0], ["Ba", "2d", "1/3", "2/3", 0.3361], ["Zr", "2d", "1/3", "2/3", 0.8273], ["Ti", "1b", 0, 0, 0.5], ["O", "3e", 0.5, 0, 0], ["O", "6i", 0.1612, 0.8388, 0.6597]], "relaxed_in": "r²SCAN", "starting_structure": "a calculated one from the Alexandria database"}, "values": {"r²SCAN_gap_without_the_coupling_eV": 3.0, "r²SCAN_gap_with_the_coupling_eV": 2.98, "valence_top_at": "A", "conduction_bottom_at": "Γ", "valence_spin_splitting_meV": 0, "valence_spin_splitting_coefficient_α_eV_Å": 0, "conduction_spin_splitting_meV": 0, "conduction_spin_splitting_coefficient_α_eV_Å": 0}, "ground_state": {"method": "r²SCAN", "program": "dft", "energy_above_hull_meV_per_atom": 3, "magnetic_order": "none"}, "notes_on_the_results": {"notes": ["Without the coupling, the valence edge at A has three levels within 2.3 meV. With it, the second pair of levels there lies 1.4 meV lower than the first, and the third 19 meV lower. The closest fit to one threefold level has a split-off energy of 18 meV. That doesn't count as a value, since unrelated levels can fit so small an energy by chance.", "Without the coupling, the conduction edge at Γ has three levels within 1.5 meV. With it, the second pair of levels there lies 1.6 meV higher than the first, and the third 45 meV higher. The closest fit to one threefold level has a split-off energy of 44 meV, with the reverse of the coupling's sign in p orbitals. That doesn't count as a value, since unrelated levels can fit so small an energy by chance."]}, "run_times": {"this_property": ["r²SCAN+SOC single point with band energies (15 atoms, 4×4×4 k-mesh, with a search for the band edges over many further k-points): 12 s on 16 vCPUs (AMD EPYC)."]}}